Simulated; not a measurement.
{"formula": "Li2UMo2O10", "space_group": "P-1", "property": "infrared spectrum", "method": {"name": "r²SCAN, from the harmonic vibrations at Γ and the Born charges", "program": "dft", "known_error": "In our tests of r²SCAN on 200 measured infrared and Raman lines of 41 crystals, half of the frequencies were within 1.6% and nine in ten within 7%, soft ones worst, but no intensity was compared with a measurement."}, "notes": ["By symmetry, the optical modes are 21Ag, seen in Raman spectra alone; and 21Au, seen in infrared spectra alone.", "Only a few kinds of bond are examined in naming a mode's motion, so it may also stretch others.", "The lines are at their harmonic, transverse frequencies. Stability away from Γ wasn't calculated. Intensities are areas, averaged over directions and for a mole of the formula as it's written. A relative one has the largest as 100, and is null where symmetry forbids the line. Only the main shares of the kinetic energy are given.", "In our test on UO₂F₂, two programs' U–O stretches differed by 5 to 7%.", "The values leave out spin–orbit coupling.", "The remaining notes are on the crystal's structure and ground state.", "Where empty 5f levels set the gap, that in r²SCAN can be far narrower than a hybrid functional's, and we haven't tested it against measurement.", "With spin–orbit coupling a gap in r²SCAN is usually too narrow, so it needn't be nearer the real one than the gap without."], "caution": "Some of these results are doubtful; see the notes after them.", "structure": {"cell": {"a": 5.391, "b": 5.814, "c": 8.241, "alpha": 108.1, "beta": 100.44, "gamma": 104.6}, "sites": [["Li", "2i", 0.4768, 0.2148, 0.4263], ["U", "1a", 0, 0, 0], ["Mo", "2i", 0.0813, 0.3459, 0.6949], ["O", "2i", 0.0235, 0.6256, 0.8243], ["O", "2i", 0.2085, 0.2072, 0.8439], ["O", "2i", 0.2215, 0.8724, 0.4555], ["O", "2i", 0.3043, 0.4316, 0.5777], ["O", "2i", 0.31, 0.061, 0.1593]], "relaxed_in": "r²SCAN", "starting_structure": "a measured one from the Crystallography Open Database"}, "values": {"infrared_active_lines": 21, "strongest_line_cm-1": 742, "its_intensity_km_per_mol": 3960, "total_intensity_km_per_mol": 13321, "highest_polar_longitudinal_frequency_cm-1": 955, "lines": [{"frequency_cm-1": 75, "symmetry": "Ag", "relative_intensity": null, "raman_active": true, "kinetic_energy": "O 63%, Mo 37%"}, {"frequency_cm-1": 77, "symmetry": "Au", "relative_intensity": 0, "raman_active": false, "kinetic_energy": "O 43%, U 34%, Mo 20%"}, {"frequency_cm-1": 89, "symmetry": "Ag", "relative_intensity": null, "raman_active": true, "kinetic_energy": "O 72%, Mo 28%"}, {"frequency_cm-1": 106, "symmetry": "Ag", "relative_intensity": null, "raman_active": true, "kinetic_energy": "O 80%, Mo 20%"}, {"frequency_cm-1": 106, "symmetry": "Au", "relative_intensity": 0, "raman_active": false, "kinetic_energy": "O 83%"}, {"frequency_cm-1": 131, "symmetry": "Au", "relative_intensity": 0, "raman_active": false, "kinetic_energy": "O 56%, U 25%"}, {"frequency_cm-1": 135, "symmetry": "Ag", "relative_intensity": null, "raman_active": true, "kinetic_energy": "O 50%, Mo 47%"}, {"frequency_cm-1": 148, "symmetry": "Au", "relative_intensity": 0, "raman_active": false, "kinetic_energy": "O 56%, U 26%, Mo 18%"}, {"frequency_cm-1": 170, "symmetry": "Au", "relative_intensity": 3, "raman_active": false, "kinetic_energy": "O 41%, U 37%"}, {"frequency_cm-1": 176, "symmetry": "Ag", "relative_intensity": null, "raman_active": true, "kinetic_energy": "O 73%, Mo 25%"}, {"frequency_cm-1": 187, "symmetry": "Ag", "relative_intensity": null, "raman_active": true, "kinetic_energy": "O 63%, Mo 33%"}, {"frequency_cm-1": 199, "symmetry": "Au", "relative_intensity": 12, "raman_active": false, "kinetic_energy": "Li 68%, O 17%"}, {"frequency_cm-1": 206, "symmetry": "Ag", "relative_intensity": null, "raman_active": true, "kinetic_energy": "O 84%"}, {"frequency_cm-1": 215, "symmetry": "Ag", "relative_intensity": null, "raman_active": true, "kinetic_energy": "O 97%"}, {"frequency_cm-1": 219, "symmetry": "Au", "relative_intensity": 2, "raman_active": false, "kinetic_energy": "O 82%"}, {"frequency_cm-1": 243, "symmetry": "Ag", "relative_intensity": null, "raman_active": true, "kinetic_energy": "Li 86%"}, {"frequency_cm-1": 253, "symmetry": "Au", "relative_intensity": 4, "raman_active": false, "kinetic_energy": "O 77%"}, {"frequency_cm-1": 257, "symmetry": "Au", "relative_intensity": 14, "raman_active": false, "kinetic_energy": "O 80%, U 15%"}, {"frequency_cm-1": 287, "symmetry": "Au", "relative_intensity": 4, "raman_active": false, "kinetic_energy": "O 69%, Mo 16%"}, {"frequency_cm-1": 292, "symmetry": "Au", "relative_intensity": 3, "raman_active": false, "kinetic_energy": "O 80%, Mo 17%"}, {"frequency_cm-1": 304, "symmetry": "Ag", "relative_intensity": null, "raman_active": true, "kinetic_energy": "O 93%"}, {"frequency_cm-1": 315, "symmetry": "Ag", "relative_intensity": null, "raman_active": true, "kinetic_energy": "O 91%"}, {"frequency_cm-1": 317, "symmetry": "Au", "relative_intensity": 1, "raman_active": false, "kinetic_energy": "O 88%"}, {"frequency_cm-1": 334, "symmetry": "Ag", "relative_intensity": null, "raman_active": true, "kinetic_energy": "O 52%, Li 39%"}, {"frequency_cm-1": 334, "symmetry": "Au", "relative_intensity": 10, "raman_active": false, "kinetic_energy": "O 71%, Li 22%"}, {"frequency_cm-1": 349, "symmetry": "Ag", "relative_intensity": null, "raman_active": true, "kinetic_energy": "O 73%"}, {"frequency_cm-1": 369, "symmetry": "Ag", "relative_intensity": null, "raman_active": true, "kinetic_energy": "Li 72%, O 27%"}, {"frequency_cm-1": 376, "symmetry": "Au", "relative_intensity": 7, "raman_active": false, "kinetic_energy": "O 91%"}, {"frequency_cm-1": 377, "symmetry": "Au", "relative_intensity": 9, "raman_active": false, "kinetic_energy": "Li 60%, O 38%"}, {"frequency_cm-1": 383, "symmetry": "Ag", "relative_intensity": null, "raman_active": true, "kinetic_energy": "O 94%"}, {"frequency_cm-1": 394, "symmetry": "Ag", "relative_intensity": null, "raman_active": true, "kinetic_energy": "Li 60%, O 38%"}, {"frequency_cm-1": 400, "symmetry": "Au", "relative_intensity": 18, "raman_active": false, "kinetic_energy": "Li 74%, O 25%"}, {"frequency_cm-1": 723, "symmetry": "Ag", "relative_intensity": null, "raman_active": true, "kinetic_energy": "O 77%, Mo 23%", "motion": "stretches Mo–O"}, {"frequency_cm-1": 742, "symmetry": "Au", "relative_intensity": 100, "raman_active": false, "kinetic_energy": "O 78%, Mo 22%", "motion": "stretches Mo–O"}, {"frequency_cm-1": 769, "symmetry": "Ag", "relative_intensity": null, "raman_active": true, "kinetic_energy": "O 96%", "motion": "stretches U–O"}, {"frequency_cm-1": 788, "symmetry": "Au", "relative_intensity": 93, "raman_active": false, "kinetic_energy": "O 81%, Mo 19%", "motion": "stretches Mo–O"}, {"frequency_cm-1": 870, "symmetry": "Au", "relative_intensity": 43, "raman_active": false, "kinetic_energy": "O 80%, Mo 15%", "motion": "stretches Mo–O"}, {"frequency_cm-1": 876, "symmetry": "Au", "relative_intensity": 12, "raman_active": false, "kinetic_energy": "O 85%", "motion": "stretches U–O"}, {"frequency_cm-1": 892, "symmetry": "Ag", "relative_intensity": null, "raman_active": true, "kinetic_energy": "O 80%, Mo 19%", "motion": "stretches Mo–O"}, {"frequency_cm-1": 936, "symmetry": "Ag", "relative_intensity": null, "raman_active": true, "kinetic_energy": "O 85%", "motion": "stretches Mo–O"}, {"frequency_cm-1": 941, "symmetry": "Au", "relative_intensity": 1, "raman_active": false, "kinetic_energy": "O 98%", "motion": "stretches Mo–O"}, {"frequency_cm-1": 951, "symmetry": "Ag", "relative_intensity": null, "raman_active": true, "kinetic_energy": "O 99%", "motion": "stretches Mo–O"}]}, "ground_state": {"method": "r²SCAN", "program": "dft", "energy_above_hull_meV_per_atom": 0, "magnetic_order": "none"}, "notes_on_the_results": {"notes": ["The second strongest line, at 788 cm⁻¹, is 93% as strong as the strongest, so a small error could make them change places.", "The Born charges, as means over directions and each element's atoms, are 1.34 for Li, 5.89 for U, 4.40 for Mo and −1.74 for O. A line's dipole needn't follow from the mean Born charges, since their principal values run from 1.02 to 1.63 for Li, from 4.38 to 7.11 for U, from 3.14 to 5.16 for Mo and from −5.49 to −0.46 for O."]}, "run_times": {"this_property": ["r²SCAN DFPT Γ-point phonons, permittivity and Born charges with their ground state (15 atoms, 75 k-points, 144-point k-mesh for the field's response in a reduced basis, 384-point k-mesh for the sum of the electric susceptibility): 14 min on 16 vCPUs (AMD EPYC)."]}}